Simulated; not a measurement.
{"formula": "Sr2CuF6", "space_group": "Cmce", "property": "electronic permittivity and Born charges", "method": {"name": "HSE06 perturbation theory, with the ions held, on the structure from r²SCAN, in its magnetic order", "program": "dft", "known_error": "In our tests of HSE06 on 15 magnetic insulators, beside four in which it gave no value or didn't finish, the electronic permittivity was typically 6% from the measured one, and no crystal's mean error was much over 10%, except in two compounds of Eu, whose values were 20 and 51% too high."}, "notes": ["The indices and the reflectance, at normal incidence, hold well below the gap and above the vibrations, and the polarisability is by Clausius and Mossotti's relation. A single permittivity is a mean over directions, and the single index and the reflectance follow from the mean electronic permittivity. The principal indices are listed lowest first, and the birefringence is their spread.", "Tensors have x along a and y in the plane of a and b, and a Born tensor is that of the atom at its site's listed position, with a row for each direction of the field. An element's sites are numbered in the structure's order.", "The structure's stability wasn't tested in HSE06.", "The remaining notes are on the crystal's structure and ground state.", "r²SCAN can choose the wrong magnetic order, or give one to a crystal that really has none."], "caution": "The crystal's structure or ground state is in some doubt; see the notes after the results.", "values": {"electronic_permittivity": 2.17, "refractive_index": 1.47, "principal_refractive_indices": [1.469, 1.47, 1.485], "birefringence": 0.016, "reflectance_below_the_gap": 0.037, "electronic_polarisability_Å3_per_formula_unit": 9.01, "electronic_permittivity_tensor": [[2.21, 0, 0], [0, 2.16, 0], [0, 0, 2.16]], "born_charges_e": [{"site": "Sr", "mean": 2.45, "tensor": [[2.43, 0, 0], [0, 2.45, -0.08], [0, 0.04, 2.46]]}, {"site": "Cu", "mean": 1.93, "tensor": [[2.22, 0, 0], [0, 1.77, 0.46], [0, 0.47, 1.78]]}, {"site": "F1", "mean": -1.22, "tensor": [[-1.25, 0, -0.03], [0, -1.2, 0], [-0.04, 0, -1.2]]}, {"site": "F2", "mean": -1.1, "tensor": [[-1.15, -0.25, -0.26], [-0.25, -1.07, -0.03], [-0.25, -0.03, -1.07]]}]}, "structure": {"cell": {"a": 16.4, "b": 5.72, "c": 5.717}, "sites": [["Sr", "8d", 0.3384, 0, 0], ["Cu", "4a", 0, 0, 0], ["F", "8e", 0.25, 0.2567, 0.25], ["F", "16g", 0.0805, 0.1666, 0.167]], "relaxed_in": "r²SCAN", "starting_structure": "a measured one from the Crystallography Open Database"}, "ground_state": {"method": "r²SCAN", "program": "dft", "energy_above_hull_meV_per_atom": 2, "magnetic_order": "ferromagnetic", "kind_of_order_is_decided_in_this_method": false}, "notes_on_the_results": {"notes": ["The remaining notes are on the crystal's structure and ground state.", "Learned potentials relaxed some other structures of this formula and put them higher, and DFT didn't calculate them, so one may still be lower.", "The magnetic order is undecided, since the lowest states are too close to rank with confidence.", "Without a U, the gap in r²SCAN of a compound with moments on an open d shell can be several times too narrow."]}, "run_times": {"this_property": ["HSE06 single point (18 atoms, 3×3×3 k-mesh, spin-polarised): 26 s on 16 vCPUs (AMD EPYC).", "HSE06 DFPT permittivity and Born charges with their ground state (18 atoms, 3×3×3 k-mesh, spin-polarised): 7.3 min on 32 vCPUs (AMD EPYC).", "Together these used 4.0 vCPU-hours."]}}